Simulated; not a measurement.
{"formula": "Li2AgPuCl6", "space_group": "R3", "property": "band gap", "method": {"name": "HSE06, without phonons or spin–orbit coupling", "program": "dft", "known_error": "We have no test on such magnets, and in our tests on four magnetic dioxides of actinides HSE06 missed the measured gap by 0.3 eV on average."}, "notes": ["The least direct gap is taken within one spin.", "HSE06's band edges were sought on its k-mesh, at points where the ground state's bands lie at or near their edges, and where its own levels pointed to a narrower gap. So a place that symmetry doesn't fix is usually taken from those bands, and is only rough.", "Spin–orbit coupling, which is left out, splits a partly filled f shell, and may change this gap markedly.", "Coordinates of k are in the reciprocal axes of the conventional cell.", "The remaining notes are on the crystal's structure and ground state.", "A partly filled 5f shell has several states in r²SCAN, and a calculation can end in one that is up to 0.1 eV per atom above the lowest, with another gap and another ranking of the magnetic orders.", "r²SCAN puts the filled 5f levels of plutonium too high and the empty ones too low, so the real gap may be much wider than r²SCAN's, as it was by 1.5 to 2 eV in our tests of three dioxides.", "r²SCAN can choose the wrong magnetic order, or give one to a crystal that really has none."], "caution": "The crystal's structure or ground state is in some doubt; see the notes after the results.", "structure": {"cell": {"a": 6.676, "c": 18.097}, "sites": [["Li", "3a", 0, 0, 0], ["Li", "3a", 0, 0, 0.4919], ["Ag", "3a", 0, 0, 0.2057], ["Pu", "3a", 0, 0, 0.693], ["Cl", "9b", 0.0078, 0.6331, 0.26], ["Cl", "9b", 0.011, 0.3703, 0.76]], "relaxed_in": "r²SCAN", "starting_structure": "a calculated one from the Alexandria database"}, "values": {"band_gap_eV": 3.62, "gap_type": "indirect, but nearly direct", "valence_top_at": "zone-boundary point k = (0, 0, 1.5)", "conduction_bottom_at": "near k = (0.33, 0, 0.33)", "least_direct_gap_eV": 3.65, "least_direct_gap_at": "near k = (0.33, 0, 0.33)", "band_gap_with_spin_orbit_eV": null}, "ground_state": {"method": "r²SCAN", "program": "dft", "energy_above_hull_meV_per_atom": 32, "band_gap_eV": 1.12, "band_gap_with_spin_orbit_eV": 0.97, "magnetic_order": "ferromagnetic", "kind_of_order_is_decided_in_this_method": false}, "notes_on_the_results": {"notes": ["Both edges belong to the majority spin.", "HSE06 with spin–orbit coupling isn't set up here for magnets. The change that the coupling makes in r²SCAN would leave a gap of 3.46 eV, but what it does to this partly filled shell there needn't hold in HSE06.", "The remaining notes are on the crystal's structure and ground state.", "The ground state's moments on plutonium are the spins alone, without the orbital moments that spin–orbit coupling brings. The real moments on plutonium, and their order, may be quite different, or they may vanish.", "The magnetic order is undecided, since the lowest states are too close to rank with confidence.", "A distortion to a lower symmetry strains the crystal by up to 0.3% and shifts atoms by up to 0.05 Å, which is averaged out in the structure that is given."]}, "run_times": {"this_property": ["HSE06 single point with band energies, 2 runs (10 atoms, 3×3×3 k-mesh, bands at 9 k-points, spin-polarised): 4.7 to 9.1 min each on 16 vCPUs (Intel Xeon).", "PBEsol+U single point, 2 runs (10 atoms, 12 k-points, spin-polarised): 15 to 89 s each on 4 vCPUs (Intel Xeon).", "PBEsol+U search for the lowest filling of the orbitals (10 atoms, 12 k-points, spin-polarised, light settings): 2.3 min on 4 vCPUs (Intel Xeon).", "Together these used 4.0 vCPU-hours."]}}